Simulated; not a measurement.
{"formula": "LaCuAs", "space_group": "P6_3/mmc", "property": "Bader charges", "method": {"name": "r²SCAN, with Bader's analysis of the density", "program": "our DFT code", "known_error": "In our tests on over 100 crystals, our DFT code's and VASP's mean charges of an element differed by 0.01 e in the median, and by about 0.3 e at most, in perchlorates, where our DFT code's match a calculation with all the electrons."}, "notes": ["A Bader charge is not an oxidation state: in a salt it's usually smaller, and in an alloy it also counts how the atoms share the space.", "Our own script averages the atoms' charges, and gives any maximum of the density on a bond between two like atoms of a non-metal or metalloid to those atoms.", "Electrons between the atoms, as in an electride, count as an atom's unless the density has a maximum there."], "structure": {"cell": {"a": 4.15, "c": 8.643}, "sites": [["La", "2a", 0, 0, 0], ["Cu", "2c", "1/3", "2/3", 0.25], ["As", "2d", "1/3", "2/3", 0.75]], "relaxed_in": "r²SCAN", "starting_structure": "a calculated one from the Alexandria database"}, "values": {"mean_charges_e": {"La": 1.49, "Cu": -0.31, "As": -1.19}, "mean_basin_volumes_Å3": {"La": 22.7, "Cu": 16.8, "As": 24.9}}, "ground_state": {"method": "r²SCAN", "program": "our DFT code", "energy_above_hull_meV_per_atom": 162, "magnetic_order": "none"}, "run_times": {"this_property": ["Our DFT code, r²SCAN single point with Bader charges (6 atoms, 864 k-points): 22 s on 4 vCPUs (Intel Xeon)."]}}